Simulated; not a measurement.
{"formula": "Ta2Co2GaSb", "space_group": "I-42d", "property": "band gap", "method": {"name": "HSE06, without phonons or spin–orbit coupling, but for the values that name the coupling", "program": "dft", "known_error": "In our tests on eight compounds of Cr, Fe, Co or Ni without moments, HSE06's gap was always wider than the measured one, by 0.5 to 2.3 eV, about as much as it lay above plain r²SCAN's."}, "notes": ["The change that spin–orbit coupling makes to the gap is from HSE06 made self-consistent with it."], "values": {"band_gap_eV": 1.43, "gap_type": "direct", "valence_top_at": "Γ", "conduction_bottom_at": "Γ", "least_direct_gap_eV": 1.43, "band_gap_with_spin_orbit_eV": 1.38, "least_direct_gap_with_spin_orbit_eV": 1.38}, "structure": {"cell": {"a": 5.809, "c": 11.577}, "sites": [["Ta", "8c", 0, 0, 0.2428], ["Co", "8d", 0.2501, 0.25, 0.125], ["Ga", "4a", 0, 0, 0], ["Sb", "4b", 0, 0, 0.5]], "relaxed_in": "r²SCAN", "starting_structure": "a calculated one from the Open Quantum Materials Database"}, "ground_state": {"method": "r²SCAN", "program": "dft", "energy_above_hull_meV_per_atom": 0, "band_gap_eV": 1.19, "band_gap_with_spin_orbit_eV": 1.14, "magnetic_order": "none"}, "run_times": {"this_property": ["HSE06 single point with band energies (12 atoms, 75 k-points, bands at 5 k-points): 34 s on 16 vCPUs (AMD EPYC).", "HSE06 single point (12 atoms, 16 k-points): 15 s on 16 vCPUs (AMD EPYC).", "HSE06+SOC single point (12 atoms, 16 k-points): 63 s on 16 vCPUs (AMD EPYC).", "Together these used 30 vCPU-minutes."]}}